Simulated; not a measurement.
{"property": "binding energies and charge levels of a defect pair", "host": "germanium", "formula": "Ge", "space_group": "Fd-3m", "defect": "Bi on a site of Ge next to an interstitial F", "symbol": "Bi_Ge–F_i", "method": "The defects' values and the gaps are calculated by DFT, and not measured. The main ones are the hybrid HSE06's, with r²SCAN's beside them where those were obtained. The program is the DFT code, a plane-wave PAW code, at 420 eV, with one mean-value k-point in each supercell. In every functional the cell is held at r²SCAN's lattice, and the host's sites and the distances between them are r²SCAN's. At each charge r²SCAN relaxed many starts in the small cell (sites, bonds made or broken, spins and random moves), and the best of those in the main cell. HSE06 then relaxed the best few at the charges that might be stable, with further starts where a carrier might settle on one atom. In the main cell the lowest states' energies add r²SCAN's change from that k-point to a 2×2×2 mesh. Charged cells have Kumagai and Oba's correction (Phys. Rev. B 89, 195205), by our own code, with the static permittivity. Band edges are the perfect crystal's in the same functional, a hybrid's from a coarse mesh plus r²SCAN's change to a fine one, and they aren't shifted to the measured gap. As a check of the size, r²SCAN's lowest structures were relaxed again in the large cell. There is no spin–orbit coupling, dispersion term or vibrational energy. Each run's spin is collinear and fixed. Open shells with no net spin were tried only on dangling bonds in a covalent crystal, or where some moments had turned over by themselves. Holes on separate anions were mostly tried only with parallel spins, so their net spin is undecided.", "known_error": "Against 60 measured levels of pairs, most of them in Si and none a deep one in an oxide, this method's HSE06 missed by 0.09 eV on average and by at most 0.42, so close levels or spins may be in the wrong order, and 14 of the 60 came out metastable or at or beyond a band's edge. Against 18 measured binding energies HSE06 missed by 0.21 eV on average and by at most 0.74, nearly always binding too strongly. Other functionals' values weren't checked against measurements. Levels in wide-gap oxides and nitrides are probably less sure, since they move with the share of exact exchange. The large cell moved about 95% of r²SCAN's levels and bindings by 0.09 eV or less, though it tends to move a layered host's further. Searching 61 defects again, with three times the random moves, found a lower state in HSE06 for 5 of them, by 0.2 to 0.5 eV, and at 7 of 183 stable charges.", "definitions": "The two parts are nearest neighbours of their kinds of site, and an interstitial lies beside its partner or on an atom beside it. A binding energy is the separate parts' energy less the pair's, so it's positive where they attract. At a fixed charge the parts share it in the cheapest way that their counted states allow, which may leave a hole (h⁺) or an electron (e⁻) to the crystal. At a given Fermi level each has its own stable charge, and electrons come and go at that level. A neutral defect is the lowest of its neutral state and its charged ones with their carriers given to the crystal, at the band's edge or self-trapped. Each charge has the lowest sites, shape and spin that were found for it, so a level may join states on unlike sites. Levels are thermodynamic. Stable charges, structures and unlabelled values are HSE06's. A level at or just beyond an edge is of a localised state, and may lie inside the real gap, above all where HSE06's is too narrow. Another functional's values are for the same charges, from its own valence band, and may lie outside its own gap. They're left out where no such state was obtained in it, or its lowest isn't counted. A state isn't counted if a carrier has over 30% of its weight spread on the far half of the atoms, so shallow, hydrogen-like levels are missing, and such a donor or acceptor shows as charged across the gap. Nor is one in which the host breaks down at an extreme charge, by joining its anions with more holes than the parts bring or by further atoms leaving their sites, though most that have a milder charge's shape do count, as do most pairs with v_O at +2. Such states weren't searched in full. A state's energy is its cell's less the perfect cell's, with its electrons exchanged at the valence band's top and no reservoir for its atoms. Its nearest atoms are in Å from its middle. An atom's moment is the spin in its share of the cell, which can be a neighbour's dangling bond's. A small v is a vacancy.", "notes_with_values_in_HSE06_unless_they_name_another_method": [], "band_gap_eV": {"HSE06": 0.75, "r2SCAN": 0.35}, "binding_energies": {"at_fixed_charge": [{"reaction": "Bi_Ge(+1) + F_i(-1) → Bi_Ge–F_i(0)", "binding_eV": {"HSE06": 0.49, "r2SCAN": 0.48, "r2SCAN_in_the_large_cell": 0.49}}], "by_fermi_level_in_HSE06": [{"fermi_level": "the valence band's top", "reaction": "Bi_Ge(+1) + F_i(+1) + 2 e⁻ → Bi_Ge–F_i(0)", "binding_eV": {"HSE06": 0.25}}, {"fermi_level": "mid-gap", "reaction": "Bi_Ge(+1) + F_i(-1) → Bi_Ge–F_i(0)", "binding_eV": {"HSE06": 0.49}}, {"fermi_level": "the conduction band's bottom", "reaction": "Bi_Ge(+1) + F_i(-1) → Bi_Ge–F_i(0)", "binding_eV": {"HSE06": 0.49}}], "between_neutral_defects_in_HSE06": {"binding_eV": {"HSE06": 1.24}, "with_their_carriers_in_the_crystal": ["Bi_Ge(+1)", "F_i(-1)"]}}, "stable_charges_in_HSE06": [0], "charge_transition_levels": [], "parts_alone": {"Bi_Ge": {"stable_charges_in_HSE06": [1], "charge_transition_levels": []}, "F_i": {"stable_charges_in_HSE06": [1, -1], "charge_transition_levels": [{"transition": "(+1/-1)", "above_valence_band_eV": {"HSE06": 0.12, "r2SCAN": -0.09, "r2SCAN_in_the_large_cell": -0.08}, "below_conduction_band_in_HSE06_eV": 0.63}]}}, "states": [{"method": "HSE06, with r²SCAN's change to the finer mesh in its energy", "charge": 2, "stable_for_fermi_levels_eV": null, "net_spin_μB": 0, "structure": "One Bi lies on a 4-fold site of Ge, with 4 Ge at 2.66 to 2.70 Å and 1 F at 3.15 Å. One F lies between the sites, with 2 Ge at 1.90 Å. Those two atoms are 3.15 Å apart. Of the host's other atoms, these have drawn apart: Ge–Ge from 2.46 to 3.74 Å.", "energy_eV": {"HSE06": -8910.149}, "of_which_Kumagai_Oba_correction_eV": 0.393}, {"method": "HSE06, with r²SCAN's change to the finer mesh in its energy", "charge": 0, "stable_for_fermi_levels_eV": [0.0, 0.75], "net_spin_μB": 0, "structure": "One F lies between the sites, with 1 Ge at 1.92 Å. One Bi lies on a 4-fold site of Ge, with 4 Ge at 2.68 to 2.83 Å. Those two atoms are 4.76 Å apart.", "energy_eV": {"HSE06": -8910.723}, "of_which_Kumagai_Oba_correction_eV": 0, "nearest_atoms": ["F 1.37 1.37 -1.37", "Bi -1.37 -1.37 1.37", "Ge 0.26 0.26 -0.26", "Ge 2.85 -0.05 -2.85", "Ge -0.05 2.85 -2.85", "Ge 2.85 2.85 0.05", "Ge -2.99 -2.99 -0.04", "Ge 0.04 -2.99 2.99", "Ge -2.99 0.04 2.99", "Ge 1.38 1.38 -4.24", "Ge 4.24 1.38 -1.38", "Ge 1.38 4.24 -1.38", "Ge 1.45 -1.53 -1.45", "Ge -1.53 1.45 -1.45", "Ge 1.45 1.45 1.53"], "next_state_found": {"method": "HSE06, with r²SCAN's change to the finer mesh in its energy", "higher_by_eV": {"HSE06": 0.13}, "net_spin_μB": 0, "structure": "One F lies between the sites, with 9 Ge at 2.45 to 3.00 Å and 1 Bi at 2.49 Å. One Bi lies on a 4-fold site of Ge, with 1 F at 2.49 Å and 4 Ge at 2.69 Å. Those two atoms are 2.49 Å apart."}}], "search": {"charges_tried": [-2, -1, 0, 1, 2, 3, 4], "r2SCAN_relaxations_in_the_small_cell": 425, "r2SCAN_relaxations_in_the_main_cell": 32, "HSE06_relaxations": 6}, "host_crystal": {"lattice": "relaxed in r²SCAN", "primitive_cell_Å": ["0.0000 2.8377 -2.8377", "-2.8373 -2.8377 0.0000", "0.0000 2.8377 2.8377"], "atoms_Å": ["Ge -2.1280 0.7094 -2.1283", "Ge -0.7093 2.1283 2.1283"], "static_permittivity_in_r2SCAN_xx_yy_zz": [17.6, 17.6, 17.6], "supercells": {"small": {"atoms": 64, "nearest_image_Å": 11.3}, "main": {"atoms": 216, "nearest_image_Å": 17.0, "matrix": [[3, 6, 3], [3, 0, 3], [3, 0, -3]], "k_point": [0.23, -0.23, -0.25]}, "large": {"atoms": 440, "nearest_image_Å": 23.7}}}, "run_times": ["search of many r²SCAN relaxations, four at a time, in the small cell, 11 runs (64 to 65 atoms): 841 to 2,453 s each on 16 vCPUs (AMD EPYC).", "r²SCAN relaxation, in the main cell: 79 s on 32 vCPUs (AMD EPYC).", "r²SCAN relaxation, in the main cell, 32 runs: 6 to 19 s each on one H100.", "HSE06 band edges, in the primitive cell (2 atoms): 10 s on 32 vCPUs (AMD EPYC).", "r²SCAN band edges, in the primitive cell, 2 runs (2 atoms): 6 to 20 s each on 32 vCPUs (AMD EPYC).", "HSE06 relaxation, in the main cell, 7 runs: 16 to 24 s each on one H100.", "r²SCAN single point, in the main cell on 2×2×2 k-points: 239 s on 32 vCPUs (AMD EPYC).", "r²SCAN single point, in the main cell on 2×2×2 k-points, 13 runs: 11 to 21 s each on one H100.", "r²SCAN single point, in the main cell, 4 runs: 5 s each on one H100.", "r²SCAN relaxation, in the large cell, 2 runs: 14 to 20 s each on one H100."]}